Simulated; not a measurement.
{"formula": "BaHfSi3O9", "space_group": "P-6c2", "property": "relaxed structure and formation energy", "method": {"name": "r²SCAN", "program": "dft", "known_error": "On oxides and halides in our tests, it missed measured formation enthalpies by 0.07 eV per atom and volumes by 1% on average. Its competing phases and elements may have used any of our builds. Put on one zero, their energies agreed within 0.13 meV per atom in nine of ten, but about one magnetic run in fifty ended in another state."}, "notes": ["A learned potential took the relaxation's first steps, and DFT finished it. No distortion of lower symmetry was looked for, except any that an order of spins or orbitals brings, so the crystal may be unstable against one.", "The values with spin–orbit coupling rest on a further run, with no atom moved. All the others leave it out.", "The hull is built from a list of measured and predicted phases of these elements, in the same method. Most of those were relaxed by a learned potential and then loosely by DFT, which in a few left the potential's cell as it was.", "In our tests the cohesive energies of 22 transition metals missed by 0.4 eV per atom on average, and a compound carries its elements' errors in proportion.", "A label such as O1 counts that element's sites, in the structure's order.", "The formation energy is relative to bcc Ba, hcp Hf, diamond Si and O₂ molecules.", "Our list of phases has no other structure of this formula, so none was compared.", "The gap in r²SCAN is typically 20 to 30% too narrow, by our tests."], "structure": {"cell": {"a": 6.772, "c": 10.021}, "sites": [["Ba", "2a", 0, 0, 0], ["Hf", "2c", "1/3", "2/3", 0], ["Si", "6k", 0.4443, 0.0529, 0.25], ["O", "6k", 0.4202, 0.2827, 0.25], ["O", "12l", 0.0869, 0.4081, 0.1165]], "relaxed_in": "r²SCAN", "before_relaxation": {"source": "a calculated one from the Materials Project", "space_group": "P-6c2", "cell": {"a": 6.836, "c": 10.11}, "sites": [["Ba", "2a", 0, 0, 0], ["Hf", "2c", "1/3", "2/3", 0], ["Si", "6k", 0.4463, 0.0525, 0.25], ["O", "6k", 0.4188, 0.2801, 0.25], ["O", "12l", 0.0872, 0.4109, 0.1162]]}}, "values": {"formation_energy_eV_per_atom": -3.313, "energy_above_hull_meV_per_atom": 0, "cohesive_energy_eV_per_atom": 6.74, "band_gap_eV": 5.34, "gap_is_direct": false, "least_direct_gap_eV": 5.52, "density_g_per_cm3": 4.54, "volume_Å3_per_atom": 14.22, "magnetic_order": "none", "formation_energy_with_spin_orbit_eV_per_atom": -3.312, "band_gap_with_spin_orbit_eV": 5.34, "least_direct_gap_with_spin_orbit_eV": 5.52, "dimensions_of_bonding": 3, "is_polar": false, "nearest_neighbours_Å": {"Si–O": 1.61, "Hf–O": 2.07, "Ba–O": 2.78}, "neighbours": {"Ba": "12 O (6 at 2.78 and 6 at 3.55 Å)", "Hf": "6 O at 2.07 Å [HfO₆ octahedron]", "Si": "4 O (2 at 1.61 and 2 at 1.64 Å) [SiO₄ tetrahedron]", "O1": "2 Si at 1.64 Å (133° apart) and 2 Ba at 3.55 Å", "O2": "1 Si at 1.61 Å, 1 Hf at 2.07 Å (Si–O–Hf 136°) and 1 Ba at 2.78 Å"}, "shortest_distances_of_other_pairs_Å": {"Si–Si": 3.01, "Hf–Si": 3.42, "Ba–Si": 3.79, "Ba–Hf": 3.91}, "lowest_mixture_of_other_formulas": [{"formula": "BaSi2O5", "space_group": "Pnma", "share_of_atoms": 0.571, "formation_energy_eV_per_atom": -3.175, "structure_is_from": "the Materials Project"}, {"formula": "HfSiO4", "space_group": "I4_1/amd", "share_of_atoms": 0.429, "formation_energy_eV_per_atom": -3.451, "structure_is_from": "the Materials Project"}], "energy_above_that_mixture_meV_per_atom": -20}, "measured": ["Measured: volume 14.20 Å³/atom (diffraction)."], "notes_on_the_results": {"notes": ["Through its 12 O, Ba shares faces with 2 Ba, edges with 3 Hf and 6 Si, and corners with 6 Si. Through its 6 O, Hf shares edges with 3 Ba, and corners with 6 Si. Through its 4 O, Si shares edges with 2 Ba, and corners with 2 Ba, 2 Hf and 2 Si (Si–O–Si 133°).", "The relaxed crystal is itself among the listed phases, one from the Materials Project, and the Materials Project or the COD lists a sample in its space group.", "No moments survive from a start with parallel spins.", "The band gap is indirect, from K to Γ. The least direct gap lies at Γ."]}, "run_times": {"relaxation_and_ground_state": ["The learned potential PET-MAD, first guess at the structure, which DFT may not use (28 atoms): 14 s on 4 vCPUs (Intel Xeon).", "r²SCAN single point, 3 runs (28 atoms): from 17 s (18 k-points) to 52 s (144 k-points) on 4 vCPUs (AMD EPYC), summing to 1.8 min.", "r²SCAN relaxation (28 atoms, 48 k-points, 4 steps): 13 s on 16 vCPUs (AMD EPYC).", "r²SCAN single point with band energies (28 atoms, 48 k-points, bands at 22 k-points): 14 s on 16 vCPUs (AMD EPYC).", "r²SCAN single point with band energies (28 atoms, 48 k-points, bands at 12 k-points): 35 s on 4 vCPUs (AMD EPYC).", "r²SCAN+SOC single point with band energies (28 atoms, 18 k-points, bands at 9 k-points): 24 s on 16 vCPUs (AMD EPYC).", "Together these used 24 vCPU-minutes."]}}